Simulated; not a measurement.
{"formula": "CeIrSb", "space_group": "Pnma", "property": "Mössbauer parameters", "of": {"nucleus": "193Ir"}, "method": {"name": "r²SCAN", "program": "dft", "known_error": "These runs use the DFT code's usual PAW data, as the ground state did."}, "notes": ["The hyperfine field rests on the calculated magnetic order, leaves out its orbital and dipolar parts, which can be as large, and isn't given as a value. It has hardly been tested at this nucleus, and may be several times off.", "Spin–orbit coupling is left out, which can move the gradients at and beside Ce, Ir and Sb. In our tests it moved some heavy elements' by next to nothing, and Bi's in Bi₂Se₃ by over half.", "The gradients are those of the magnetic state, whose order, uneven filling of the orbitals or slight distortion can give a site a gradient or an asymmetry that the structure's symmetry forbids.", "A range runs over a site's atoms, which the magnetic state makes differ.", "The remaining notes are on the crystal's structure and ground state.", "r²SCAN leaves the 4f electron of trivalent Ce at the Fermi level, which can make an insulator a metal. A partly filled 4f shell has several states in r²SCAN, and a calculation can end in one that is up to 0.1 eV per atom above the lowest.", "r²SCAN can give a metal moments that are too large, or that the real one lacks, and can choose the wrong order."], "values": {"sites": {"Ir": {"isomer_shift_mm_per_s": 0.0, "quadrupole_splitting_mm_per_s": 1.99, "Vzz_1e21_V_per_m2": 12.4, "asymmetry": {"from": 0.53, "to": 0.54}, "Vzz_axis": "towards a neighbouring Sb", "contact_hyperfine_field_T": null}}}, "structure": {"cell": {"a": 7.389, "b": 4.598, "c": 7.914}, "sites": [["Ce", "4c", 0.0147, 0.25, 0.1942], ["Ir", "4c", 0.2897, 0.25, 0.9132], ["Sb", "4c", 0.1758, 0.25, 0.5875]], "relaxed_in": "r²SCAN", "starting_structure": "a calculated one from the Materials Project"}, "ground_state": {"method": "r²SCAN", "program": "dft", "energy_above_hull_meV_per_atom": 0, "magnetic_order": "antiferromagnetic"}, "notes_on_the_results": {"notes": ["The parameters are for atoms at rest. Velocities are for the γ ray of 73 keV. The splitting has the sign of eQVzz, for the ground level's tabulated quadrupole moment Q of +751 mb (Stone, IAEA, INDC(NDS)-0833, 2021).", "At Ir the calculation gives a contact hyperfine field of size 1.4 to 2.2 T.", "By Löwdin's projections in the DFT code, Ir's d orbitals hold 8.16 electrons, and dxy + dx²−y² − (dxz + dyz)/2 − dz² is 0.00, with z along the axis of Vzz. These counts move charge from anions to cations, so they compare only between sites with like neighbours, and to about 0.03 electron. A positive imbalance makes Vzz more positive, but uneven p orbitals, which aren't counted, often outweigh it.", "The isomer shift is against Ir metal, from the density at the nucleus by a straight line that is fitted to the measured shifts of 7 sites. So few sites make the known error itself unsure, and five of them are complex ions, which we calculated in salts of our own choice."]}, "run_times": {"this_property": ["r²SCAN single point with electric field gradients (24 atoms, 360 k-points, spin-polarised): 13 min on 16 vCPUs (Intel Xeon).", "r²SCAN single point with electric field gradients on a coarser k-mesh as a check (24 atoms, 180 k-points, spin-polarised): 5.4 min on 16 vCPUs (Intel Xeon).", "r²SCAN single point (24 atoms, 180 k-points, spin-polarised): 12 min on 16 vCPUs (AMD EPYC).", "Together these used 8.0 vCPU-hours."]}}